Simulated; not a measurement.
{"formula": "RbVO2(SO4)", "space_group": "P2_12_12_1", "property": "Bader charges", "method": {"name": "r²SCAN, with Bader's analysis of the density", "program": "our DFT code", "known_error": "In our tests on over 100 crystals, our DFT code's and VASP's mean charges of an element differed by 0.01 e in the median, and by about 0.3 e at most, in perchlorates, where our DFT code's match a calculation with all the electrons."}, "notes": ["Sites are numbered by element in the order of the structure's list, and are given only where an element's atoms differ by 0.05 e or more.", "A Bader charge is not an oxidation state: in a salt it's usually smaller, and in an alloy it also counts how the atoms share the space.", "Our own script averages the atoms' charges, and gives any maximum of the density on a bond between two like atoms of a non-metal or metalloid to those atoms.", "The remaining notes are on the crystal's structure and ground state.", "The gap in r²SCAN is typically 20 to 30% too narrow, by our tests."], "values": {"mean_charges_e": {"Rb": 0.92, "V": 2.3, "S": 4.04, "O": -1.21}, "charges_of_unlike_sites_e": {"O1": -1.42, "O2": -1.41, "O3": -0.77, "O4": -0.99, "O5": -1.34, "O6": -1.35}, "mean_basin_volumes_Å3": {"Rb": 26.7, "V": 6.9, "S": 3.6, "O": 16.3}}, "structure": {"cell": {"a": 5.52, "b": 8.927, "c": 10.956}, "sites": [["Rb", "4a", -0.0065, 0.1887, 0.3481], ["V", "4a", 0.0391, 0.1517, 0.9433], ["S", "4a", 0.0193, 0.5487, 0.7849], ["O", "4a", 0.047, 0.3891, 0.8029], ["O", "4a", 0.0335, 0.6387, 0.894], ["O", "4a", 0.0401, 0.9996, 0.0181], ["O", "4a", 0.1763, 0.7625, 0.4836], ["O", "4a", 0.2024, 0.6028, 0.6893], ["O", "4a", 0.2107, 0.0823, 0.7872]], "relaxed_in": "r²SCAN", "starting_structure": "a calculated one from the Materials Project"}, "ground_state": {"method": "r²SCAN", "program": "our DFT code", "energy_above_hull_meV_per_atom": 0, "magnetic_order": "none"}, "run_times": {"this_property": ["Our DFT code, r²SCAN single point with Bader charges (36 atoms, 90 k-points): 42 s on 16 vCPUs (AMD EPYC)."]}}